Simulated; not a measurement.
{"formula": "C12H10CdCl2N2O6", "space_group": "P2_1/c", "property": "refractive index and optical absorption", "method": {"name": "r²SCAN+rVV10 by independent particles, moved to HSE06's gap, without excitons, local fields, phonons or spin–orbit coupling", "program": "dft", "known_error": "In our tests on 54 crystals with direct gaps over 1.2 eV, it missed the refractive index measured below the gap by 3% on average, while Abbe numbers were about a quarter too high, and absorption near the edge was often only half the measured."}, "notes": ["Local fields would lower the index and the absorption most for light polarised perpendicular to its layers. In our tests on four layered semiconductors, that index less the one within the layers was 0.2 to 0.6 too high, so a large birefringence may be half the real one, and a small one many times too small or of the wrong sign.", "Coordinates of k are in the reciprocal axes of the conventional cell.", "The remaining notes are on the crystal's structure and ground state.", "The gap in r²SCAN+rVV10 is typically 20 to 30% too narrow, by our tests."], "structure": {"cell": {"a": 5.531, "b": 9.171, "c": 15.046, "beta": 104.8}, "sites": [["N", "4e", 0.1755, 0.1924, 0.1003], ["H", "4e", 0.0585, 0.6374, 0.3179], ["H", "4e", 0.2787, 0.6976, 0.6031], ["H", "4e", 0.4161, -0.0074, 0.771], ["H", "4e", 0.4246, 0.2343, 0.5272], ["H", "4e", 0.5054, 0.6138, 0.5793], ["Cd", "2a", 0, 0, 0], ["C", "4e", 0.0591, 0.1682, 0.8192], ["C", "4e", 0.085, 0.2122, 0.1735], ["C", "4e", 0.1684, 0.178, 0.7377], ["C", "4e", 0.3504, 0.2157, 0.5863], ["C", "4e", 0.3485, 0.0814, 0.7237], ["C", "4e", 0.4372, 0.1011, 0.6462], ["O", "4e", 0.1331, 0.7402, 0.683], ["O", "4e", 0.174, 0.086, 0.8852], ["O", "4e", 0.3356, 0.6506, 0.5524], ["Cl", "4e", 0.338, 0.0138, 0.3758]], "relaxed_in": "r²SCAN+rVV10", "starting_structure": "a measured one from the Crystallography Open Database"}, "values": {"refractive_index_at_long_wavelengths": 1.72, "electronic_permittivity": 2.97, "refractive_index_at_589_nm": 1.76, "refractive_index_at_589_nm_by_polarisation": {"at 51° from a": 1.66, "along b": 1.72, "at 36° from c": 1.89}, "birefringence_at_long_wavelengths": 0.211, "birefringence_at_589_nm": 0.235, "abbe_number": 28, "onset_of_direct_absorption_at_1_per_μm_eV": 5.01, "onset_above_band_gap_eV": 0.41, "onset_of_direct_absorption_at_10_per_μm_eV": 5.07, "direct_absorption_at_589_nm_per_μm": 0, "efficiency_of_an_ideal_solar_cell_0.5_μm_thick_by_direct_absorption_percent": 0.0}, "ground_state": {"method": "r²SCAN+rVV10", "program": "dft", "energy_above_hull_meV_per_atom": 245, "magnetic_order": "none"}, "notes_on_the_results": {"notes": ["Every transition is moved up by 1.18 eV, which makes the least direct gap 4.79 eV, as in HSE06. The band gap in HSE06 is 4.60 eV, and without phonons nothing is absorbed between the two.", "The transition across r²SCAN+rVV10's least direct gap, at the zone-boundary point k = (0.5, 0, 0), is forbidden or nearly so: its Kane energy 2|p|²/m is under 0.01 eV. The first transition at that point whose mean Kane energy is 1 eV or more lies 0.50 eV higher.", "The polarisations' onsets lie close together: their spread, from where one reaches 1 per μm to where all do, is 0.06 eV.", "Up to 12 eV, the mean ε₂, smoothed by 0.1 eV, has 5 peaks, of which the lowest in energy and the most prominent are 3.0 at 5.3 eV, 3.3 at 5.8 eV, 2.6 at 6.5 eV and 2.3 at 8.0 eV.", "The onsets share the error of HSE06's gap. In our tests on crystals other than halides to which it gave 4 to 6 eV, HSE06 missed 14 measured band gaps by 0.4 eV on average, nearly always too narrow, and 28 edges of absorption by as much, either way."]}, "run_times": {"this_property": ["HSE06 single point with band energies (66 atoms, 8 k-points, bands at 5 k-points): 40 s on 32 vCPUs (AMD EPYC).", "r²SCAN+rVV10 single point with independent-particle optics (66 atoms, 30 k-points, 309 bands, k·p interpolation between the k-points): 60 s on 16 vCPUs (AMD EPYC).", "r²SCAN+rVV10 single point with independent-particle optics (66 atoms, 30 k-points, 1 k-point for the optics, 104 empty bands): 43 s on 16 vCPUs (AMD EPYC).", "Together these used 49 vCPU-minutes."]}}